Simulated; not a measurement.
{"formula": "Ba3Pt2Bi3", "space_group": "Cmcm", "property": "plasma frequency and Fermi velocity", "method": {"name": "r²SCAN+rVV10", "program": "The DFT code and BoltzTraP2 26.3.1", "known_error": "In our tests on 28 metals, its plasma frequencies missed the measured ones by 13% in the median and were mostly too high, most of all in the magnets Fe and FeSn, at 1.7 and 2.6 times the measured."}, "notes": ["BoltzTraP2 interpolated the bands from 525 irreducible k-points. The sums over the Fermi surface are at 300 K, without spin–orbit coupling. The plasma frequency is Drude's, unscreened. All electrons are taken to have one mean free path λ, which isn't calculated. Correlations that make electrons heavier are left out."], "structure": {"cell": {"a": 4.893, "b": 12.238, "c": 16.617}, "sites": [["Ba", "4c", 0, 0.1294, 0.25], ["Ba", "8f", 0, 0.4176, 0.1094], ["Pt", "8f", 0, 0.2978, 0.6], ["Bi", "4c", 0, 0.825, 0.25], ["Bi", "8f", 0, 0.14, 0.033]], "relaxed_in": "r²SCAN+rVV10", "starting_structure": "a calculated one from the Alexandria database"}, "values": {"plasma_frequency_eV": 2.41, "rms_fermi_velocity_1e5_m_per_s": 4.49, "resistivity_times_mean_free_path_1e-16_ohm_m2": 39.4, "lowest_plasma_frequency_eV": 2.01, "highest_plasma_frequency_eV": 2.9, "resistivity_times_mean_free_path_along_best_axis_1e-16_ohm_m2": 28.3, "resistivity_times_mean_free_path_along_worst_axis_1e-16_ohm_m2": 56.0}, "ground_state": {"method": "r²SCAN+rVV10", "program": "dft", "energy_above_hull_meV_per_atom": 36, "magnetic_order": "none"}, "notes_on_the_results": {"notes": ["The plasma frequency is 2.90 eV along a, 2.23 along c and 2.01 along b, with a root mean square of 2.41. On their own k-mesh, these sums have 0.34 states per eV and atom at the Fermi level.", "The resistivity times λ is 28.3 × 10⁻¹⁶ Ω m² along a, 43.6 along c and 56.0 along b, with a harmonic mean of 39.4."]}, "run_times": {"this_property": ["r²SCAN+rVV10 single point with band energies, 7 runs (16 atoms, 96 k-points): from 18 s (bands at 42 k-points) to 57 s (bands at 320 k-points) on 16 vCPUs (AMD EPYC), summing to 4.9 min.", "BoltzTraP2, band interpolation and Boltzmann transport, 4 runs (16 atoms): from 2 s (9 bands, 96 irreducible k-points) to 3 s (10 bands, 525 irreducible k-points) on 4 vCPUs (AMD EPYC), summing to 10 s.", "Together these used 79 vCPU-minutes."]}}